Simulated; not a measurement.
{"formula": "C3H4N2S", "space_group": "Pbca", "property": "relaxed structure and formation energy", "method": {"name": "r²SCAN+rVV10", "program": "dft", "known_error": "On molecular and organic crystals with hydrogen in our tests, none with a Hubbard U, it put 14 formation energies 0.1 eV per atom below their measured enthalpies, and made volumes 5% too small, on average. Its competing phases and elements may have used any of our builds. Put on one zero, their energies agreed within 0.13 meV per atom in nine of ten, but about one magnetic run in fifty ended in another state."}, "notes": ["The hull is built from a list of measured and predicted phases of these elements, in the same method. Most of those were relaxed by a learned potential and then loosely by DFT, which in a few left the potential's cell as it was.", "The formation energy leaves out zero-point energy, which matters with so much hydrogen, and in our tests those of compounds rich in N–H bonds lay 0.06 to 0.19 eV per atom below their measured enthalpies.", "The cohesive energy is relative to free atoms, and not to free molecules.", "An organic compound can lie far above the hull and still keep, since its bonds change only over high barriers.", "The groups are judged by their atoms' distances, and leave out bonds to metals.", "A label such as C1 counts that element's sites, in the structure's order.", "The formation energy is relative to graphite, H₂ molecules, N₂ molecules and orthorhombic S₈.", "Our list of phases has no other structure of this formula, so none was compared.", "In a crystal of molecules, the gap in r²SCAN+rVV10 was typically 35 to 45% narrower than by G₀W₀ in our tests."], "structure": {"cell": {"a": 5.701, "b": 15.077, "c": 9.525}, "sites": [["C", "8c", 0.0085, 0.1984, 0.0545], ["C", "8c", 0.1735, 0.1557, 0.1311], ["C", "8c", 0.2009, 0.0727, 0.9396], ["H", "8c", 0.096, 0.7553, 0.4176], ["H", "8c", 0.0875, 0.0309, 0.3848], ["H", "8c", 0.2226, 0.1731, 0.2374], ["H", "8c", 0.2107, 0.0006, 0.7556], ["N", "8c", 0.2164, 0.5852, 0.0677], ["N", "8c", 0.2236, 0.5087, 0.8533], ["S", "8c", 0.0183, 0.6485, 0.6083]], "relaxed_in": "r²SCAN+rVV10", "before_relaxation": {"source": "a measured one from the Crystallography Open Database", "space_group": "Pbca", "cell": {"a": 5.817, "b": 15.3, "c": 9.555}, "sites": [["C", "8c", 0.0206, 0.1985, 0.0533], ["C", "8c", 0.1804, 0.1566, 0.1299], ["C", "8c", 0.2061, 0.074, 0.9404], ["H", "8c", 0.0646, 0.748, 0.4165], ["H", "8c", 0.12, 0.0224, 0.3787], ["H", "8c", 0.2175, 0.1746, 0.2223], ["H", "8c", 0.219, 0.0023, 0.7769], ["N", "8c", 0.2117, 0.5858, 0.0673], ["N", "8c", 0.2213, 0.5107, 0.8535], ["S", "8c", 0.0062, 0.6488, 0.6086]]}}, "values": {"formation_energy_eV_per_atom": -0.043, "energy_above_hull_meV_per_atom": 178, "cohesive_energy_eV_per_atom": 4.56, "band_gap_eV": 3.44, "gap_is_direct": true, "least_direct_gap_eV": 3.44, "density_g_per_cm3": 1.62, "volume_Å3_per_atom": 10.23, "magnetic_order": "none", "covalent_groups_of_non_metals_per_formula_unit": {"C3H4N2S": 1}, "dimensions_of_bonding": 0, "is_polar": false, "nearest_neighbours_Å": {"H–N": 1.01, "C–H": 1.08, "C–N": 1.32, "C–S": 1.73}, "neighbours": {"C1": "1 H at 1.08 Å, 1 C at 1.35 Å and 1 S at 1.73 Å (C–C–S 110°)", "C2": "1 H at 1.08 Å, 1 C at 1.35 Å and 1 N at 1.37 Å (C–C–N 117°)", "C3": "2 N at 1.32 and 1.34 Å (124° apart) and 1 S at 1.75 Å", "H1 and H3": "1 C at 1.08 Å", "H2": "1 N at 1.02 Å, facing 1 N at 1.97 Å (N–H···N 168°)", "H4": "1 N at 1.01 Å, facing 1 N at 2.21 Å (N–H···N 144°)", "N1": "2 C at 1.32 and 1.37 Å (111° apart)", "N2": "2 H at 1.01 and 1.02 Å (119° apart) and 1 C at 1.34 Å", "S": "2 C at 1.73 and 1.75 Å (89° apart)"}, "lowest_mixture_of_other_formulas": [{"formula": "C3H6N6", "space_group": "P2_1/c", "share_of_atoms": 0.333, "formation_energy_eV_per_atom": -0.23}, {"formula": "(NH4)2S5", "space_group": "P2_1/c", "share_of_atoms": 0.25, "formation_energy_eV_per_atom": -0.3, "structure_is_from": "the Materials Project"}, {"formula": "C", "share_of_atoms": 0.233}, {"formula": "(NH4)2S", "space_group": "Fm-3m", "share_of_atoms": 0.183, "formation_energy_eV_per_atom": -0.377, "structure_is_from": "OQMD"}], "energy_above_that_mixture_meV_per_atom": 178}, "measured": ["Measured at 100 K: a = 5.817 Å, b = 15.300 Å and c = 9.555 Å (Powner et al., Journal of the American Chemical Society, 2012; COD 4118521). The relaxed volume is 3.7% smaller. In the measured cell, the relaxed fractional coordinates put every atom but H within 0.08 Å of its measured place, and every H within 0.24 Å. A measured place of H is often rough, above all where it was found with X-rays, which hardly see H and put it too near the atom that it is bonded to.", "Measured: volume 10.63 Å³/atom (100 K, diffraction)."], "notes_on_the_results": {"notes": ["DFT reaches this structure both by itself and after a learned potential has taken the relaxation's first steps. No distortion of lower symmetry was looked for, except any that an order of spins or orbitals brings, so the crystal may be unstable against one.", "The strongest bonds, judged by their lengths, form separate C₃H₄N₂S groups, and the shortest contact between those is H–N at 1.97 Å. Between atoms other than H it is N–N at 2.98 Å.", "The relaxed crystal is itself among the listed phases, and the Materials Project or the COD lists a sample in its space group.", "No moments survive from a start with parallel spins.", "The band gap is direct, at Γ."]}, "run_times": {"relaxation_and_ground_state": ["The learned potential PET-MAD, first guess at the structure, which DFT may not use (80 atoms): 30 s on 4 vCPUs (Intel Xeon).", "r²SCAN+rVV10 single point, 2 runs (80 atoms, 12 k-points, spin-polarised): 17 to 26 s each on 16 vCPUs (Intel Xeon).", "r²SCAN+rVV10 relaxation, 5 runs (80 atoms): from 17 s (12 k-points, 2 steps) to 87 s (12 k-points, 15 steps) on 16 vCPUs (Intel Xeon), summing to 3.3 min.", "r²SCAN+rVV10 single point with band energies, 2 runs (80 atoms, 12 k-points): 5 s (bands at 4 k-points) and 22 s (bands at 39 k-points) on 16 vCPUs.", "Together these used 74 vCPU-minutes."]}}